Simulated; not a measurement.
{"formula": "MgTa2O6", "space_group": "P4_2/mnm", "property": "point defect", "of": {"defect": "Al on Mg's site"}, "method": {"name": "HSE06 supercell at one k-point, with the atoms held where r²SCAN left them after a search in PBEsol, and corrected for its size", "program": "VASP 6.6.1, with our DFT code for the band gap and the permittivities, and pydefect 0.10.1 for the correction", "known_error": "Twenty donors' levels were 0.13 eV from measured ones on average, but the eight deeper than 0.1 eV were 0.3 off and the worst 1.2."}, "notes": ["Charges from +1 to −1 were calculated, in a supercell of 90 atoms whose images lie 10.3 Å apart. There, at one mean-value k-point, away from Γ, VASP relaxed eight defect structures with PBEsol, and then, with r²SCAN, the best at each charge that the defect held. A relaxation stops, often at its first step in the second functional, once it is predicted to gain under 4 meV more in the first or 8 meV in the second, and that gain is counted. One that runs out of steps may have up to 50 meV left. The size correction (after Kumagai and Oba) uses a static permittivity of 31 to 32 by axis.", "Only the nearest neighbours are listed, so longer bonds may be left out.", "In such a compound of Ta, HSE06's gap may be too wide as well as too narrow, and the levels' depths err with it.", "The remaining notes are on the crystal's structure and ground state.", "A real form can lie above another if it is made at high pressure or temperature. DFT can also misrank two forms, as r²SCAN puts rutile above anatase, and hcp Co above bcc.", "In a wide-gap oxide of Ti, V, Nb, Ta, Mo or W, the gap in r²SCAN is typically 0 to 15% below the measured edge of absorption, by our tests."], "caution": "Some of these results are doubtful; see the notes after them.", "values": {"host_band_gap_eV": 4.4, "stable_charges": [1, 0], "further_charges_may_be_stable": true, "transition_levels": [{"charges": "+1/0", "above_valence_band_eV": null, "below_conduction_band_eV": null}]}, "structure": {"cell": {"a": 4.724, "c": 9.191}, "sites": [["Mg", "2a", 0, 0, 0], ["Ta", "4e", 0, 0, 0.3322], ["O", "4f", 0.3106, 0.3106, 0], ["O", "8j", 0.2977, 0.2977, 0.3244]], "relaxed_in": "r²SCAN", "starting_structure": "a measured one from the Crystallography Open Database"}, "ground_state": {"method": "r²SCAN", "program": "our DFT code", "energy_above_hull_meV_per_atom": 6, "magnetic_order": "none"}, "notes_on_the_results": {"notes": ["VASP then ran HSE06 on two of the defect's structures and on the perfect cell, with the atoms held. Those are the states that were stable in r²SCAN or might become so, and the hybrid hasn't tested any other charge. The valence-band top is the perfect cell's highest level, moved by r²SCAN's step from its k-point to the true top, and the gap of 4.4 eV is HSE06's by our DFT code. These values leave out spin–orbit coupling, which hardly changes the ground state's gap.", "As the Fermi level rises through the gap, the defect's charge goes from +1 to 0. (+1/0) isn't settled: at a charge of 0, the study in r²SCAN, with self-interaction taken out, traps its electron, and the hybrid binds it less than that study does, and by under 0.6 eV if at all, on a structure from that study. It isn't known whether the defect can turn negative.", "Counting from the valence-band top, the study from r²SCAN's energies, in the same gap, has (+1/0) at 3.82 eV. That study's energy at a charge of 0 isn't plain r²SCAN's, whose self-interaction tends to spread a carrier. The trapped electron's energy is taken from its orbital, as calculated in the same structure without that carrier.", "At a charge of +1, it has 6 O at 1.94 to 1.99 Å, where Mg had 6 O at 2.08 to 2.11 Å.", "With self-interaction taken out, the study in r²SCAN traps an electron 0.58 eV from the conduction-band bottom, at a charge of 0. Methods can differ by half an eV or more on such a carrier, even on one structure.", "At a charge of −1 the extra electrons spread widely from each of the search's usual starting structures that settled in PBEsol, whose conduction band lies too low. So four distorted starting structures were relaxed again at a k-point where that band lies 0.22 eV higher. None gave a settled structure with those electrons localised in the gap. A DX centre isn't ruled out.", "These further numbers aren't settled. A state at a charge of 0 isn't counted, since a carrier is bound less than in r²SCAN with its self-interaction taken out. If it is counted, then by HSE06's own states, at +1 and 0, (+1/0) lies 0.22 eV below the conduction-band bottom.", "No starting structure put a second electron into the first one's distortion, so a state with two may lie lower than any here, which would deepen its level or add one.", "The remaining notes are on the crystal's structure and ground state.", "The crystal lies 6 meV per atom above another structure of this formula, one built by analogy with a form of CdTa₂O₆, in space group Pbcn."]}, "run_times": {"this_property": ["Our DFT code, r²SCAN single point (18 atoms, 75 k-points): 5 s on 4 vCPUs (Intel Xeon 6975P-C).", "Our DFT code, HSE06 single point with band energies (18 atoms, 32 k-points, bands at 1 k-point): 23 s on 16 vCPUs (AMD EPYC).", "Our DFT code, r²SCAN single point with band energies (18 atoms, 108 k-points, bands at 4 k-points): 11 s on 4 vCPUs (AMD EPYC).", "Our DFT code, r²SCAN DFPT Γ-point phonons, permittivity and Born charges with their ground state (18 atoms, 75 k-points, further k-points of its own for the field's response): 22 s on 16 vCPUs (AMD EPYC).", "pydefect, finite-size charge corrections, 14 runs: 2 to 3 s each on 4 vCPUs, summing to 36 s.", "Its runs, timed or not, include those on the perfect crystal, and the semilocal search for the defect's structures."]}}